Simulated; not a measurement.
{"formula": "Sr2(NO3)(OH)3", "space_group": "P-62m", "property": "doping limits", "method": {"name": "r²SCAN supercells of the charged native defects, at one k-point, corrected for their size, and set against HSE06's band edges", "program": "VASP 6.6.1, with our DFT code for the band edges and the permittivity, and pydefect 0.10.1 for the correction", "known_error": "Where two crystals' limits differed by 0.75 eV or more, the one with the lower value had reached the higher measured carrier density in 26 of 26 p-type pairs, mostly against three oxides, and 36 of 47 n-type ones, and in wide gaps the limits can be too hopeful by 0.7 eV or more."}, "notes": ["A limit is the Fermi level at which the first of these native defects costs nothing, and says nothing of whether a dopant dissolves or is shallow.", "The remaining notes are on the crystal's structure and ground state.", "The gap in r²SCAN is typically 20 to 30% too narrow, by our tests."], "caution": "Some of these results are doubtful; see the notes after them.", "values": {"host_band_gap_eV": 4.74, "p_type_limit_above_valence_band_eV": 2.43, "n_type_limit_below_conduction_band_eV": null, "growth_for_these_limits": "the one that needs the least gas", "are_only_lower_bounds": true}, "structure": {"cell": {"a": 6.596, "c": 3.555}, "sites": [["Sr", "2c", "1/3", "2/3", 0], ["N", "1a", 0, 0, 0], ["H", "3g", 0.3082, 0, 0.5], ["O", "3f", 0.8102, 0, 0], ["O", "3g", 0.4543, 0, 0.5]], "relaxed_in": "r²SCAN", "starting_structure": "a measured one from the Crystallography Open Database"}, "ground_state": {"method": "r²SCAN", "program": "our DFT code", "energy_above_hull_meV_per_atom": 0, "magnetic_order": "none"}, "notes_on_the_results": {"notes": ["The limits are from vacancies of Sr, N, H and O; the vacancies of whole NO₃ and OH ions; interstitial Sr, N, H and O; the antisites O on Sr, O on H, O on N, Sr on O, H on O, N on O, N on H, H on Sr and H on N. Net charges are in brackets, with any spin. With its electrons paired, each is taken at its usual charges, or, if it has none, at growing charges of both signs, up to one that is too great for it, and beyond 4 only as far as its ions' full charges lead. Unpaired electrons are tried where one of those states has a level for them. A listed state needn't be the defect's stable one anywhere in the gap, and at a high charge may include carriers that the host traps beside it. No molecular ion was calculated as an interstitial. The supercell has 72 atoms, and its images lie 9.7 Å apart. There, at one mean-value k-point, away from Γ, VASP relaxed 101 defect structures with PBEsol, and then, with r²SCAN, each defect's best at each charge that it held. A relaxation stops, often at its first step in the second functional, once it is predicted to gain under 4 meV more in the first or 8 meV in the second, and that gain is counted. One that runs out of steps may have up to 50 meV left. The size correction (after Kumagai and Oba) uses a static permittivity of 7.8 to 8.8 by axis.", "Aligned by the mean electrostatic potential, HSE06's valence-band top lies 0.85 eV below r²SCAN's, and its conduction-band bottom 0.59 eV above r²SCAN's, whose gap is 3.30 eV with the supercell's settings. The chemical potentials are bounded by the crystal's competing phases, calculated in our DFT code with r²SCAN at 0 K, and by H₂, N₂ and O₂ at 1000 K and 1 bar, with free energies from CODATA and the NIST-JANAF tables. Any lower form of its own formula is ignored.", "p-type limit: 2.43 eV, counted from the valence-band top into the gap. With the Fermi level there, the NO₃ vacancy (+) costs nothing. This is with chemical potentials, counted from the elements at 0 K, of −5.34 eV for Sr, −1.03 eV for N, −1.65 eV for H and −0.61 eV for O, in equilibrium with N₂ gas at 1000 K and 1 bar, solid Sr(OH)₂ from the Materials Project and solid SrO from the Materials Project. By these energies the crystal can't form from H₂, N₂ and O₂ at 1000 K and 1 bar (−0.71 eV for H, −1.03 eV for N and −1.10 eV for O), so the growth that needs the least of those gases is taken, whether or not it is the best. For p-type doping it is usually the worst.", "In that growth, with the Fermi level at the valence-band top, the formation energies, in the order in which the donors would pin it, are −2.43 eV for the NO₃ vacancy (+), −1.69 eV for the OH vacancy (+), −0.83 eV for interstitial H (+), −1.56 eV for Sr on O (2+), −1.21 eV for the O vacancy (2+), −0.01 eV for O on H (+, spin 1), 0.94 eV for N on H (2+), 0.50 eV for H on O (+), 0.64 eV for the O vacancy (+, spin 1/2), 1.14 eV for Sr on O (+, spin 1/2), 1.31 eV for N on H (+, spin 1/2), 3.58 eV for N on O (+), 3.60 eV for O on Sr (+, spin 1/2) and 3.93 eV for O on N (+). For interstitial Sr (2+), interstitial N (3+), Sr on O (4+), a lower form of N on O (+) and a lower form of N on H (2+) there is only a rough estimate from PBEsol, by which each would pin the Fermi level later. Around the NO₃ vacancy (+), its 6 nearest H (at first 2.70 Å away) move by under 0.05 Å on average, counted from where the ion's middle was.", "n-type limit: not settled, since a calculation gave no energy for the N vacancy (5−) and H on N (4−) and the atoms didn't settle around one form of O on H (−), which might pin first. The structures that did settle put it at 0.77 eV or more, counted from the conduction-band bottom into the gap. With the Fermi level at that value, the H vacancy (−) costs nothing. This is in the same growth.", "In that growth, with the Fermi level at the conduction-band bottom, the formation energies, in the order in which the acceptors would pin it, are −0.77 eV for the H vacancy (−), −1.31 eV for the Sr vacancy (2−), −0.50 eV for O on H (−), −0.74 eV for interstitial O (2−), 0.00 eV for O on N (6−, spin 3/2), 2.20 eV for Sr on O (4−, spin 1), 0.64 eV for H on Sr (−), 2.55 eV for Sr on O (3−, spin 3/2), 0.88 eV for interstitial O (−, spin 1/2), 1.19 eV for interstitial H (−), 1.68 eV for O on N (−), 1.76 eV for N on O (−), 1.79 eV for the Sr vacancy (−, spin 1/2), 9.13 eV for Sr on O (2−) and 7.97 eV for Sr on O (−, spin 1/2). Where a defect costs more at a greater charge, by these energies it never takes that charge with the Fermi level in the gap. For O on Sr (2−), O on Sr (4−), O on N (3−) and O on N (5−) there is only a rough estimate from PBEsol, by which each would pin the Fermi level later. Around the H vacancy (−), its nearest O (at first 0.96 Å away) moves about 0.25 Å outwards.", "HSE06 often falls short in a gap this wide. DD-RSH-CAM, a hybrid whose exact exchange follows the crystal's screening in r²SCAN, puts the band edges 7.5 eV apart, by our DFT code and without spin–orbit coupling. In oxides that is often 0.5 eV or more too wide. With its edges in place of HSE06's, the same defects would give a p-type limit of 4.19 eV. That can't be trusted across so large a difference, but the limits from HSE06 are probably too hopeful.", "Interstitial N (5+), interstitial N (4+), O on Sr (2+), O on H (3+), O on H (2+), O on N (3+), O on N (2+), N on O (3+), N on O (2+), N on H (4+) and N on H (3+) are left out, since each doesn't hold that charge here, and takes electrons from the valence band or from distant atoms. O on H (3−), O on H (2−), O on N (7−), H on Sr (2−), N on O (3−) and N on O (2−) are left out, since each doesn't hold that charge here, and gives electrons to the conduction band or to distant atoms. Whether a defect holds a charge was tested only in PBEsol or r²SCAN, so a state that is left out might be held with the Fermi level between r²SCAN's band edge and HSE06's. One of the runs for each of O on Sr (4−) and O on N (3−) gave no usable energy, so a cheaper form may have been missed. A hole or an electron in a wide orbital that is made of a band's own states is taken to move with that band's edge from r²SCAN to HSE06. The formation energies above include that change, which is 1.18 eV for Sr on O (2−)."]}, "run_times": {"this_property": ["Our DFT code, r²SCAN single point (12 atoms, 112 k-points): 6 s on 4 vCPUs (AMD EPYC).", "Our DFT code, HSE06 single point with band energies (12 atoms, 54 k-points, bands at 2 k-points): 23 s on 16 vCPUs (AMD EPYC).", "Our DFT code, r²SCAN single point with band energies (12 atoms, 200 k-points, bands at 4 k-points): 7 s on 4 vCPUs (AMD EPYC).", "Our DFT code, r²SCAN DFPT Γ-point phonons, permittivity and Born charges with their ground state (12 atoms, 112 k-points, further k-points of its own for the field's response): 17 s on 16 vCPUs (AMD EPYC).", "pydefect, finite-size charge corrections, 129 runs: 2 to 4 s each on 4 vCPUs, summing to 5.3 min.", "Our DFT code, r²SCAN DFPT permittivity and Born charges with their ground state (12 atoms, 112 k-points, further k-points of its own for the field's response): 10 s on 16 vCPUs (AMD EPYC).", "Our DFT code, RPA@r²SCAN dielectric matrix at one q-point with its ground state (12 atoms, 12 k-points, 1,203 empty bands, 150 eV screening cutoff): 18 s on 16 vCPUs (AMD EPYC).", "Our DFT code, DD-RSH-CAM single point (12 atoms, 54 k-points): 16 s on 16 vCPUs (Intel Xeon).", "Our DFT code, DD-RSH-CAM's screened stand-in single point with band energies (12 atoms, 54 k-points, bands at 2 k-points): 25 s on 16 vCPUs (Intel Xeon).", "Its runs, timed or not, include those on the perfect crystal, and any on an element, but not those behind its hull of competing phases."]}}